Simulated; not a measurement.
{"series": "Core levels after adsorption of SiFx on hydroxylated α-Al₂O₃(0001), with 15.3 bridging OH per nm²", "what_changes": "the number of F", "about": "These values are gathered from the members' own records, and the series may have further members that aren't given here. A pair of members is compared in the methods that have both. The methods disagree on it if two put it in opposite orders, each by more than any stated margin, and it's otherwise too close to tell if one is within that margin. Signs are counted likewise. A percentage is null where the mean size is within the margin. Agreement between methods doesn't show that they're right.", "quantities": [{"quantity": "Si 2p3/2 binding energy from the clean face's vacuum level, in eV", "methods_and_checks": ["Plane-wave PAW DFT in VASP 6.6.1, as the difference of total energies with and without a core hole, corrected on a surface for the hole's periodic images. Each functional takes the same structure, which r²SCAN+rVV10 in our DFT code relaxed, mostly from a learned potential's proposal. Each element's binding energies are tied to one measured line, so the functionals' agreement on their size shows little, and it's their changes between members that test them. The runs have a frozen core, and on our test molecules r²SCAN's 2p shifts of Al, Si, P and S were on average 6 to 7% larger than all-electron PySCF's, by up to 0.6 eV, and some metals' were off by as large a share or more. A small shift whose initial- and final-state parts nearly cancel can be off by a larger one. A member with unlike atoms of an element gives the sort that its note names. Unless the quantity names an element, that atom can be of another element from one member to the next, as the one that binds comes first. Outside metals each face has its own zero, its vacuum level, so a change of binding energy between faces includes that of their potentials, and spectra wouldn't show it as it stands. Members can differ in their site and coverage, and their own records have the known errors."], "members": [{"member": "SiF2", "note": "2p3/2 of Si in SiF2, bonded to 2 F, and to O of the surface; its sort is unchecked against measurements", "r²SCAN": 106.18, "HSE06": 106.27, "PBEsol": 106.15}, {"member": "SiF4", "note": "2p3/2 of Si in SiF4, bonded to 4 F, and to O of the surface; its own record has a doubt; its sort is unchecked against measurements", "r²SCAN": 108.37, "HSE06": 108.41, "PBEsol": 108.07}], "agreement": {"margin": 0.1, "all methods": {"on_each_member's_sign": {"agree": 2, "disagree": 0}, "on_each_pair's_order": {"agree": 1, "disagree": 0}}, "HSE06 against r²SCAN": {"on_each_member's_sign": {"agree": 2, "disagree": 0}, "on_each_pair's_order": {"agree": 1, "disagree": 0}, "mean_difference": 0.065, "mean_absolute_difference_as_percent_of_the_mean_size": 0.1, "mean_absolute_difference_in_changes_between_members_as_percent_of_their_mean_size": 2.3}, "PBEsol against r²SCAN": {"on_each_member's_sign": {"agree": 2, "disagree": 0}, "on_each_pair's_order": {"agree": 1, "disagree": 0}, "mean_difference": -0.165, "mean_absolute_difference_as_percent_of_the_mean_size": 0.2, "mean_absolute_difference_in_changes_between_members_as_percent_of_their_mean_size": 12.3}}}, {"quantity": "shift of the named atom's line from the free molecule's, in eV", "methods_and_checks": ["Plane-wave PAW DFT in VASP 6.6.1, as the difference of total energies with and without a core hole, corrected on a surface for the hole's periodic images. Each functional takes the same structure, which r²SCAN+rVV10 in our DFT code relaxed, mostly from a learned potential's proposal. Each element's binding energies are tied to one measured line, so the functionals' agreement on their size shows little, and it's their changes between members that test them. The runs have a frozen core, and on our test molecules r²SCAN's 2p shifts of Al, Si, P and S were on average 6 to 7% larger than all-electron PySCF's, by up to 0.6 eV, and some metals' were off by as large a share or more. A small shift whose initial- and final-state parts nearly cancel can be off by a larger one. A member with unlike atoms of an element gives the sort that its note names. Unless the quantity names an element, that atom can be of another element from one member to the next, as the one that binds comes first. Outside metals each face has its own zero, its vacuum level, so a change of binding energy between faces includes that of their potentials, and spectra wouldn't show it as it stands. Members can differ in their site and coverage, and their own records have the known errors."], "members": [{"member": "SiF2", "note": "2p3/2 of Si in SiF2, bonded to 2 F, and to O of the surface; counted from free SiF2's Si bonded to 2 F; its sort is unchecked against measurements", "r²SCAN": -4.02, "HSE06": -4.09, "PBEsol": -4.03}, {"member": "SiF4", "note": "2p3/2 of Si in SiF4, bonded to 4 F, and to O of the surface; counted from free SiF4's Si bonded to 4 F; its own record has a doubt; its sort is unchecked against measurements", "r²SCAN": -3.5, "HSE06": -3.57, "PBEsol": -3.53}], "agreement": {"margin": 0.1, "all methods": {"on_each_member's_sign": {"agree": 2, "disagree": 0}, "on_each_pair's_order": {"agree": 1, "disagree": 0}}, "HSE06 against r²SCAN": {"on_each_member's_sign": {"agree": 2, "disagree": 0}, "on_each_pair's_order": {"agree": 1, "disagree": 0}, "mean_difference": -0.07, "mean_absolute_difference_as_percent_of_the_mean_size": 1.9, "mean_absolute_difference_in_changes_between_members_as_percent_of_their_mean_size": 0.0}, "PBEsol against r²SCAN": {"on_each_member's_sign": {"agree": 2, "disagree": 0}, "on_each_pair's_order": {"agree": 1, "disagree": 0}, "mean_difference": -0.02, "mean_absolute_difference_as_percent_of_the_mean_size": 0.5, "mean_absolute_difference_in_changes_between_members_as_percent_of_their_mean_size": 3.8}}}, {"quantity": "F 1s binding energy from the clean face's vacuum level, in eV", "methods_and_checks": ["Plane-wave PAW DFT in VASP 6.6.1, as the difference of total energies with and without a core hole, corrected on a surface for the hole's periodic images. Each functional takes the same structure, which r²SCAN+rVV10 in our DFT code relaxed, mostly from a learned potential's proposal. Each element's binding energies are tied to one measured line, so the functionals' agreement on their size shows little, and it's their changes between members that test them. The runs have a frozen core, and on our test molecules r²SCAN's 2p shifts of Al, Si, P and S were on average 6 to 7% larger than all-electron PySCF's, by up to 0.6 eV, and some metals' were off by as large a share or more. A small shift whose initial- and final-state parts nearly cancel can be off by a larger one. A member with unlike atoms of an element gives the sort that its note names. Unless the quantity names an element, that atom can be of another element from one member to the next, as the one that binds comes first. Outside metals each face has its own zero, its vacuum level, so a change of binding energy between faces includes that of their potentials, and spectra wouldn't show it as it stands. Members can differ in their site and coverage, and their own records have the known errors."], "members": [{"member": "SiF2", "note": "1s of F in SiF2, bonded to Si; its sort is unchecked against measurements", "r²SCAN": 689.97, "HSE06": 689.84, "PBEsol": 689.96}, {"member": "SiF4", "note": "1s of F in SiF4, bonded to Si; its own record has a doubt; its sort is unchecked against measurements", "r²SCAN": 690.19, "HSE06": 690.09, "PBEsol": 690.21}], "agreement": {"margin": 0.1, "all methods": {"on_each_member's_sign": {"agree": 2, "disagree": 0}, "on_each_pair's_order": {"agree": 1, "disagree": 0}}, "HSE06 against r²SCAN": {"on_each_member's_sign": {"agree": 2, "disagree": 0}, "on_each_pair's_order": {"agree": 1, "disagree": 0}, "mean_difference": -0.115, "mean_absolute_difference_as_percent_of_the_mean_size": 0.0, "mean_absolute_difference_in_changes_between_members_as_percent_of_their_mean_size": 13.6}, "PBEsol against r²SCAN": {"on_each_member's_sign": {"agree": 2, "disagree": 0}, "on_each_pair's_order": {"agree": 1, "disagree": 0}, "mean_difference": 0.005, "mean_absolute_difference_as_percent_of_the_mean_size": 0.0, "mean_absolute_difference_in_changes_between_members_as_percent_of_their_mean_size": 13.6}}}, {"quantity": "shift from the substrate's own line, of a surface atom that the species has changed, in eV", "methods_and_checks": ["Plane-wave PAW DFT in VASP 6.6.1, as the difference of total energies with and without a core hole, corrected on a surface for the hole's periodic images. Each functional takes the same structure, which r²SCAN+rVV10 in our DFT code relaxed, mostly from a learned potential's proposal. Each element's binding energies are tied to one measured line, so the functionals' agreement on their size shows little, and it's their changes between members that test them. The runs have a frozen core, and on our test molecules r²SCAN's 2p shifts of Al, Si, P and S were on average 6 to 7% larger than all-electron PySCF's, by up to 0.6 eV, and some metals' were off by as large a share or more. A small shift whose initial- and final-state parts nearly cancel can be off by a larger one. A member with unlike atoms of an element gives the sort that its note names. Unless the quantity names an element, that atom can be of another element from one member to the next, as the one that binds comes first. Outside metals each face has its own zero, its vacuum level, so a change of binding energy between faces includes that of their potentials, and spectra wouldn't show it as it stands. Members can differ in their site and coverage, and their own records have the known errors."], "members": [{"member": "SiF2", "note": "1s of surface O bonded to H and 2 Al, and to Si of the species; its sort is unchecked against measurements", "r²SCAN": 2.49, "HSE06": 2.48, "PBEsol": 2.32}, {"member": "SiF4", "note": "1s of surface O bonded to H and Al, and to Si of the species; its own record has a doubt; its sort is unchecked against measurements", "r²SCAN": 2.97, "HSE06": 3.0, "PBEsol": 2.79}], "agreement": {"margin": 0.1, "all methods": {"on_each_member's_sign": {"agree": 2, "disagree": 0}, "on_each_pair's_order": {"agree": 1, "disagree": 0}}, "HSE06 against r²SCAN": {"on_each_member's_sign": {"agree": 2, "disagree": 0}, "on_each_pair's_order": {"agree": 1, "disagree": 0}, "mean_difference": 0.01, "mean_absolute_difference_as_percent_of_the_mean_size": 0.7, "mean_absolute_difference_in_changes_between_members_as_percent_of_their_mean_size": 8.3}, "PBEsol against r²SCAN": {"on_each_member's_sign": {"agree": 2, "disagree": 0}, "on_each_pair's_order": {"agree": 1, "disagree": 0}, "mean_difference": -0.175, "mean_absolute_difference_as_percent_of_the_mean_size": 6.4, "mean_absolute_difference_in_changes_between_members_as_percent_of_their_mean_size": 2.1}}}]}